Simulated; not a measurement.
{"material": "amorphous Zn₄₆Al₃₆In₁₈ oxide", "family": "amorphous oxide semiconductors", "design": {"base": "Zn", "second": "In", "second_percent": 18, "third": "Al", "third_percent": 36, "fourth": null, "fourth_percent": 0}, "nominal_atomic_percent": {"Al": 15.86, "In": 7.93, "O": 55.95, "Zn": 20.26}, "method": "One cell of this glass, which learned potentials quenched from the melt and DFT then relaxed. One cell's values scatter about the glass's. Springs kept the hot anions from pairing. So fast a quench leaves more disorder than a real glass has, and the composition may really crystallise or unmix. VASP then calculated the cells in r²SCAN+rVV10 at one k-point, without spin. A cell counts as relaxed if no force is over 0.15 eV/Å. A learned potential proposes how the ions follow a strain or a field, and directions in which it slides are pinned. That can leave one cell's modulus a fifth too high. The moduli are Voigt's averages, an upper bound. Neighbours are counted within 1.32 times the cation's usual distance to its three nearest anions, and their means are over the cations. The mean bond length averages each kind of bond's median. The formation energy is from the elements' crystals and molecules, whose runs had their own cutoff and k-meshes, with no correction. The electrons' responses are plain r²SCAN's. The spectrum is of independent electrons on a finer mesh, with the empty bands raised by HSE06's shift. Tauc's line is fitted where α is 30,000 to 200,000 per cm, and no gap is given where it ends well below the cells' lowest transitions. The index is at 633 nm, from ε∞ in a finite field, with that spectrum's dispersion.", "check_against_measurements": {"summary": "Against measurements on dense films and bulk glasses of oxides and oxynitrides, this method's mean error, and its root-mean-square error in a change, were: density 1% low and 5% (45 cases); Young's modulus 18% low and 21% (29 cases); index 1% high and 3% (34 cases); dielectric constant κ 3% low and 37% (76 cases); Tauc gap 13% low and 23% (31 cases, and 1 with no value). Over amorphous materials of all sorts, they were 1% high and 2% for 50 bond lengths, and 1% high and 13% for 53 coordination numbers. No formation energy or thermal conductivity was compared.", "properties": {"density": {"bar": "met", "least_change_taken_as_resolved": "12%"}, "Young's modulus": {"bar": "missed, with an error in a change of 21% (23% among films), against a bar of 11% and 64% for predicting no change", "least_change_taken_as_resolved": "26%"}, "refractive index": {"bar": "missed, with an error in a change of 4.1% among films, against a bar of 3.5% and 19% for predicting no change", "least_change_taken_as_resolved": "7%"}, "dielectric constant κ": {"bar": "missed, with an error in a change of 37% (45% among films), against a bar of 15% and 90% for predicting no change", "least_change_taken_as_resolved": "57%"}, "mean bond length": {"bar": "missed, with an error in a change of 2.7% among films, against a bar of 2% and 22% for predicting no change", "least_change_taken_as_resolved": "4%"}, "mean coordination number": {"bar": "missed, with an error in a change of 13% (15% among films), against a bar of 10% and 69% for predicting no change", "least_change_taken_as_resolved": "17%"}}}, "atoms_in_the_cell": {"Al": 16, "In": 8, "O": 56, "Zn": 20}, "density_g_per_cm3": 4.931, "youngs_modulus_gpa": 98.265, "mean_coordination": 4.386, "mean_bond_length_angstrom": 1.939, "formation_energy_ev_per_atom": -2.241, "static_dielectric_constant": 13.952, "refractive_index": 1.893, "bulk_modulus_gpa": 90.084, "shear_modulus_gpa": 37.272, "electronic_dielectric_constant": 3.463, "hse06_gap_between_levels_at_gamma_ev": 2.978, "failures": [], "structure_from_the_learned_potential": {"cubic_cell_side_angstrom": 10.693, "positions_angstrom": {"Al": [[6.135, 7.493, 7.85], [1.386, 3.658, 6.077], [7.84, 9.664, 9.016], [1.887, 8.204, 6.871], [7.737, 6.17, 1.729], [7.864, 8.808, 1.454], [3.037, 3.453, 8.448], [8.986, 4.539, 6.0], [2.475, 9.355, 1.434], [6.732, 3.928, 0.312], [0.968, 3.073, 2.925], [8.593, 9.982, 4.417], [4.654, 7.593, 5.138], [6.192, 9.896, 5.69], [2.851, 0.985, 10.121], [9.928, 1.976, 5.221]], "In": [[8.689, 2.474, 8.356], [0.31, 5.35, 8.545], [3.335, 6.757, 9.462], [10.576, 9.856, 9.947], [4.691, 6.699, 1.577], [9.313, 7.978, 6.699], [2.434, 5.842, 3.817], [5.06, 1.801, 5.104]], "O": [[6.997, 0.376, 4.468], [1.431, 0.402, 9.265], [6.589, 7.514, 1.629], [7.402, 2.703, 1.423], [8.697, 6.102, 5.251], [5.291, 6.266, 8.811], [4.354, 0.444, 9.306], [2.464, 3.954, 2.659], [5.587, 3.751, 4.725], [8.758, 3.219, 4.814], [7.304, 5.034, 2.956], [2.384, 5.087, 8.579], [0.772, 6.545, 2.97], [7.789, 9.209, 5.862], [1.117, 1.473, 2.249], [8.513, 8.845, 10.491], [9.055, 7.267, 1.969], [5.61, 6.272, 6.014], [4.389, 6.54, 3.612], [7.865, 7.12, 8.01], [1.991, 2.596, 7.33], [3.842, 8.434, 0.666], [9.673, 0.854, 0.394], [5.512, 0.539, 6.742], [3.128, 0.233, 0.972], [2.995, 2.757, 10.087], [9.963, 1.604, 6.918], [6.639, 3.144, 9.461], [4.634, 3.435, 7.653], [1.532, 9.875, 6.309], [7.734, 5.375, 0.176], [7.852, 4.107, 7.264], [5.216, 4.485, 1.122], [10.615, 4.486, 6.66], [2.2, 9.537, 3.166], [5.11, 9.218, 4.339], [2.949, 5.956, 0.627], [10.105, 3.548, 9.421], [7.564, 0.752, 9.12], [0.493, 7.203, 7.243], [9.434, 9.562, 8.211], [9.923, 8.633, 4.733], [4.918, 1.676, 2.877], [3.163, 1.056, 4.812], [6.184, 8.99, 8.988], [9.938, 0.503, 4.327], [10.478, 6.607, 10.062], [0.708, 2.845, 4.675], [5.285, 8.572, 6.671], [6.581, 10.199, 1.111], [2.903, 7.715, 5.485], [8.664, 9.837, 2.628], [2.617, 4.76, 5.556], [2.913, 8.393, 8.31], [10.229, 3.666, 2.092], [0.883, 8.939, 0.81]], "Zn": [[8.593, 6.821, 9.783], [10.266, 0.295, 2.211], [4.344, 9.751, 7.95], [1.065, 0.804, 7.374], [4.441, 4.653, 6.072], [6.8, 5.51, 4.731], [7.696, 1.029, 0.463], [2.981, 1.131, 2.818], [0.303, 7.027, 1.163], [6.217, 4.631, 8.211], [3.245, 9.842, 4.821], [10.24, 2.764, 0.416], [5.997, 0.073, 2.839], [8.502, 3.451, 2.902], [0.751, 9.744, 4.453], [5.585, 3.497, 2.769], [5.701, 1.641, 8.476], [9.795, 6.929, 3.813], [3.198, 4.038, 0.856], [5.11, 9.737, 10.626]]}}, "structure_relaxed_by_dft": {"cubic_cell_side_angstrom": 10.617, "positions_angstrom": {"Al": [[6.049, 7.453, 7.678], [1.37, 3.504, 6.018], [7.804, 9.539, 8.885], [1.878, 8.04, 6.808], [7.676, 6.082, 1.69], [7.794, 8.744, 1.413], [3.026, 3.391, 8.375], [8.92, 4.421, 5.968], [2.5, 9.328, 1.479], [6.634, 3.825, 0.368], [0.891, 3.146, 2.875], [8.558, 9.84, 4.343], [4.597, 7.668, 5.086], [6.137, 9.969, 5.576], [2.837, 0.965, 10.077], [9.824, 1.869, 5.135]], "In": [[8.756, 2.381, 8.318], [0.314, 5.277, 8.486], [3.289, 6.698, 9.421], [10.539, 9.634, 9.835], [4.629, 6.68, 1.571], [9.198, 7.826, 6.618], [2.457, 5.808, 3.91], [4.643, 2.168, 5.351]], "O": [[7.108, 0.351, 4.37], [1.463, 0.304, 9.204], [6.545, 7.445, 1.575], [7.304, 2.576, 1.448], [8.644, 5.988, 5.228], [5.187, 6.191, 8.631], [4.324, 0.436, 9.24], [2.472, 3.902, 2.673], [5.474, 3.97, 4.834], [8.622, 3.107, 4.799], [7.211, 4.972, 2.93], [2.393, 5.026, 8.492], [0.8, 6.418, 2.983], [7.659, 9.077, 5.789], [1.052, 1.591, 2.053], [8.453, 8.752, 10.381], [9.014, 7.145, 1.916], [5.66, 6.446, 6.005], [4.411, 6.542, 3.601], [7.773, 7.019, 7.952], [2.0, 2.479, 7.29], [3.807, 8.399, 0.631], [9.658, 0.769, 0.284], [5.444, 0.691, 6.597], [3.154, 0.294, 1.04], [2.964, 2.733, 10.022], [9.943, 1.498, 6.831], [6.503, 3.058, 9.443], [4.59, 3.389, 7.508], [1.685, 9.729, 6.212], [7.645, 5.269, 0.147], [7.859, 4.019, 7.303], [5.133, 4.485, 1.132], [10.551, 4.359, 6.625], [2.232, 9.429, 3.205], [4.978, 9.277, 4.308], [2.835, 5.946, 0.662], [10.147, 3.466, 9.392], [7.551, 0.707, 8.962], [0.462, 7.076, 7.16], [9.404, 9.421, 8.09], [9.842, 8.484, 4.704], [4.854, 1.858, 3.076], [2.874, 1.307, 4.774], [6.144, 8.893, 8.905], [9.964, 0.402, 4.249], [10.453, 6.624, 9.963], [0.608, 2.842, 4.586], [5.139, 8.66, 6.625], [6.559, 10.175, 1.115], [2.886, 7.373, 5.519], [8.685, 9.687, 2.561], [2.657, 4.546, 5.524], [2.803, 8.306, 8.292], [10.096, 3.745, 2.032], [0.866, 8.935, 0.919]], "Zn": [[8.529, 6.733, 9.715], [10.289, 0.157, 2.101], [4.182, 9.692, 7.912], [1.092, 0.686, 7.31], [4.373, 4.971, 6.24], [6.753, 5.531, 4.717], [7.722, 1.0, 0.374], [2.957, 1.374, 2.753], [0.37, 6.914, 1.173], [6.23, 4.566, 8.213], [3.256, 10.069, 4.768], [10.378, 2.613, 0.452], [6.138, 0.504, 2.746], [8.412, 3.369, 2.884], [0.765, 9.548, 4.416], [5.421, 3.697, 2.907], [5.723, 1.571, 8.395], [9.715, 6.793, 3.751], [3.128, 4.026, 0.845], [5.136, 9.654, 10.533]]}}, "run_times": ["melt and quench on the learned potential PET-MAD-S 1.6 (with VASP's single points, to correct its pressure), 6 runs (100 to 102 atoms): 2,926 to 3,509 s each on 16 vCPUs (AMD EPYC).", "r²SCAN+rVV10 relaxation in VASP, 6 runs (100 to 102 atoms): 529 to 3,512 s each on 16 vCPUs (AMD EPYC, Intel Xeon).", "r²SCAN response to a field in VASP, 4 runs (100 to 102 atoms): 1,446 to 2,490 s each on 16 vCPUs (AMD EPYC).", "r²SCAN+rVV10 force constants in VASP, 4 runs (100 to 102 atoms): 1,572 to 1,807 s each on 16 vCPUs (AMD EPYC, Intel Xeon).", "r²SCAN+rVV10 elastic constants in VASP, 6 runs (100 to 102 atoms): 1,835 to 3,130 s each on 16 vCPUs (AMD EPYC, Intel Xeon).", "HSE06 levels in VASP, 4 runs (100 to 102 atoms): 185 to 309 s each on 16 vCPUs (AMD EPYC).", "r²SCAN optical spectrum in VASP, 4 runs (100 to 102 atoms): 1,242 to 1,897 s each on 16 vCPUs (AMD EPYC, Intel Xeon)."]}